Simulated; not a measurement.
{"formula": "Ba2Sc2Sb2S", "space_group": "I4/mmm", "property": "Mössbauer parameters", "of": {"nucleus": "121Sb"}, "method": {"name": "r²SCAN+rVV10", "program": "dft", "known_error": "In our tests its isomer shifts missed 16 measured ones by 0.5 mm/s on average, and its quadrupole couplings missed 83 measured ones of various elements, three of them Sb's, by 10% in the median."}, "notes": ["The parameters are for atoms at rest. Velocities are for the γ ray of 37.13 keV. The coupling is eQVzz, for the ground level's tabulated quadrupole moment Q of −543 mb (Stone, IAEA, INDC(NDS)-0833, 2021).", "The hyperfine field rests on the calculated magnetic order, leaves out its orbital and dipolar parts, and isn't given as a value. At Sb in Pd₂MnSb it was 15% too large (Phys. Rev. C 13, OSTI 7362589).", "The isomer shift is against InSb, from the density at the nucleus by a straight line that is fitted to the measured shifts of 16 sites. In our tests that line put InSb itself at +0.47 mm/s, and not at zero. How well it ranks similar crystals hasn't been tested.", "Spin–orbit coupling is left out, which can move the gradients at and beside Sb. In our tests it moved some heavy elements' by next to nothing, and Bi's in Bi₂Se₃ by over half.", "The gradients are those of the magnetic state, whose order, uneven filling of the orbitals or slight distortion can give a site a gradient or an asymmetry that the structure's symmetry forbids."], "caution": "Some of these results are doubtful; see the notes after them.", "structure": {"cell": {"a": 4.903, "c": 17.602}, "sites": [["Ba", "4e", 0, 0, 0.1748], ["Sc", "4c", 0, 0.5, 0], ["Sb", "4e", 0, 0, 0.3846], ["S", "2a", 0, 0, 0]], "relaxed_in": "r²SCAN+rVV10", "starting_structure": "a calculated one from the Alexandria database"}, "values": {"sites": {"Sb": {"isomer_shift_mm_per_s": 1.35, "quadrupole_coupling_mm_per_s": 0.35, "Vzz_1e21_V_per_m2": -0.8, "asymmetry": 0, "Vzz_axis": "along c", "contact_hyperfine_field_T": null}}}, "ground_state": {"method": "r²SCAN+rVV10", "program": "dft", "energy_above_hull_meV_per_atom": 49, "magnetic_order": "ferromagnetic", "kind_of_order_is_decided_in_this_method": false}, "notes_on_the_results": {"notes": ["At Sb, a coarser mesh of k-points changes the quadrupole coupling by 0.02 mm/s.", "At Sb the calculation gives a contact hyperfine field of −2.5 T, counted as positive along the crystal's net spin moment.", "By Löwdin's projections, Sb's valence shell holds 1.56 s and 4.03 p electrons, of which the p orbital along the axis of Vzz holds 1.36 electrons, and the two across it 1.33 each on average. These counts move charge from anions to cations, so they compare only between sites with like neighbours, and to about 0.03 electron. In our tests an imbalance of under 0.2 electron followed the gradient poorly. In a few test crystals an s electron was worth about −19 mm/s of shift, and a p electron +1.", "The remaining notes are on the crystal's structure and ground state.", "The magnetic order is undecided, since the lowest states are too close to rank with confidence. DFT often gives a metal weak moments that the real one lacks, so this one's may not be real."]}, "run_times": {"this_property": ["r²SCAN+rVV10 single point with electric field gradients, 2 runs (7 atoms, spin-polarised): 38 s (972 k-points) and 62 s (1,944 k-points) on 16 vCPUs (AMD EPYC).", "r²SCAN+rVV10 single point (7 atoms, 392 k-points, spin-polarised): 25 s on 16 vCPUs (AMD EPYC).", "Together these used 33 vCPU-minutes."]}}